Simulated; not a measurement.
{"formula": "MgPd2PtO6", "space_group": "Cmmm", "property": "electric field gradients and quadrupole couplings", "method": {"name": "r²SCAN", "program": "dft", "known_error": "In our tests on 74 crystals, 83 quadrupole couplings of various elements lay typically 10% from the measured ones, and within 25% four times in five, though small ones can be far off."}, "notes": ["The gradients are for atoms at rest. Vzz is the tensor's principal value of largest size. A coupling is the size of eQVzz/h, for the isotope's tabulated quadrupole moment Q (Stone, IAEA, INDC(NDS)-0833, 2021). A site's number counts its element's sites in the structure's order.", "Spin–orbit coupling is left out, which can move the gradients at and beside Pt. In our tests it moved some heavy elements' by next to nothing, and Bi's in Bi₂Se₃ by over half."], "caution": "Some of these results are doubtful; see the notes after them.", "values": {"sites": {"Mg": {"Vzz_1e21_V_per_m2": 2.16, "asymmetry": 0.33, "Vzz_axis": "along a", "isotope": "25Mg", "quadrupole_coupling_size_MHz": 10.4, "highest_NQR_line_MHz": 3.05}, "Pd": {"Vzz_1e21_V_per_m2": null}, "Pt": {"Vzz_1e21_V_per_m2": null}, "O1": {"Vzz_1e21_V_per_m2": -13.9, "asymmetry": 0.64, "isotope": "17O", "quadrupole_coupling_size_MHz": 8.57, "highest_NQR_line_MHz": 2.41}, "O2": {"Vzz_1e21_V_per_m2": -10.9, "asymmetry": 0.13, "isotope": "17O", "quadrupole_coupling_size_MHz": 6.74, "highest_NQR_line_MHz": 2.02}}}, "structure": {"cell": {"a": 7.094, "b": 9.887, "c": 3.153}, "sites": [["Mg", "2a", 0, 0, 0], ["Pd", "4f", 0.25, 0.25, 0.5], ["Pt", "2b", 0.5, 0, 0], ["O", "4j", 0, 0.149, 0.5], ["O", "8p", 0.2101, 0.3737, 0]], "relaxed_in": "r²SCAN", "starting_structure": "a calculated one from the Open Quantum Materials Database"}, "ground_state": {"method": "r²SCAN", "program": "dft", "energy_above_hull_meV_per_atom": 39, "magnetic_order": "none"}, "notes_on_the_results": {"notes": ["In 10²¹ V/m², Vzz comes out as −2.7 (asymmetry 0.57) at Pd and +15.7 (asymmetry 0.26) at Pt. That isn't given as a value, since it's what is left of large parts that cancel, on which our codes have disagreed.", "The remaining notes are on the crystal's structure and ground state.", "In r²SCAN, a gap as narrow as this crystal's is often half the real one, or less."]}, "run_times": {"this_property": ["r²SCAN single point with electric field gradients, 2 runs (10 atoms): 14 s (1,620 k-points) and 23 s (3,456 k-points) on 16 vCPUs (AMD EPYC)."]}}